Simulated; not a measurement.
{"formula": "Rh2Pt5", "space_group": "C2/m", "property": "magnetic ground state among collinear orders", "method": {"name": "r²SCAN", "program": "dft", "known_error": "On metals with no moment on V to Ni or in an f shell in our tests, it told rightly whether a magnet has a net moment or is an antiferromagnet in 4 of 7, gave moments to 7 of 18 that have no magnetic order, and made weak magnets' moments several times too large. Its competing phases and elements may have used any of our builds. Put on one zero, their energies agreed within 0.13 meV per atom in nine of ten, but about one magnetic run in fifty ended in another state."}, "notes": ["The moments are spins alone, and a site's is that within a sphere whose radius is about 0.4 of its atom's shortest bond.", "A label such as Pt1 counts that element's sites, in the structure's order.", "The values with spin–orbit coupling rest on a further run, with no atom moved and the spins started along c. All the others leave it out.", "The polarisation is averaged over about 0.1 eV.", "The magnetic orders were compared without spin–orbit coupling, which is strong on Rh, and can change which is lowest.", "r²SCAN can give a metal moments that are too large, or that the real one lacks, and can choose the wrong order."], "caution": "Some of these results are doubtful; see the notes after them.", "structure": {"cell": {"a": 8.759, "b": 3.899, "c": 6.193, "beta": 98.03}, "sites": [["Rh", "4i", 0.2835, 0, 0.8582], ["Pt", "2a", 0, 0, 0], ["Pt", "4i", 0.1439, 0, 0.4304], ["Pt", "4i", 0.4287, 0, 0.2787]], "relaxed_in": "r²SCAN", "starting_structure": "a calculated one from the Alexandria database"}, "values": {"magnetic_order": "ferromagnetic", "kind_of_order_is_decided_in_this_method": true, "net_moment_μB_per_formula_unit": 4.01, "magnetisation_T": 0.45, "site_moments_μB": {"Rh": 1.04, "Pt1": 0.45, "Pt2": 0.37, "Pt3": 0.43}, "spin_polarisation_at_fermi_level_percent": 4, "with_spin_orbit": {"sizes_of_spin_moments_μB": {"Rh": 0.88, "Pt": 0.33}, "net_spin_moment_μB_per_formula_unit": 3.3}, "without_it_on_the_same_k_points": {"sizes_of_spin_moments_μB": {"Rh": 1.03, "Pt": 0.4}, "net_spin_moment_μB_per_formula_unit": 3.94}, "list_of_orders": [{"order": "parallel spins", "energy_meV_per_magnetic_atom": 0}, {"order": "spins opposed in all of the Pt3–Pt3 pairs at 2.85 Å (0.8 μB on Rh and 0.3 μB on only 3/5 of the Pt)", "energy_meV_per_magnetic_atom": 30}, {"order": "no moments", "energy_meV_per_magnetic_atom": 33}]}, "ground_state": {"method": "r²SCAN", "program": "dft", "energy_above_hull_meV_per_atom": 4}, "notes_on_the_results": {"notes": ["By their coarse meshes of k-points, the list's energies can be several meV off.", "This is the lowest state found from 36 collinear starts. The list's distances and energies, per Rh, are from rougher runs with fewer k-points, on the structure relaxed from parallel spins. With the two compared states relaxed and with the full k-points, the best other state lies 32 meV per Rh higher."]}}